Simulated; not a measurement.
{"formula": "C6H4Cl2O2", "space_group": "P2_1/c", "property": "electric field gradients and quadrupole couplings", "method": {"name": "r²SCAN+rVV10", "program": "dft", "known_error": "In our tests on 74 crystals, 83 quadrupole couplings of various elements lay typically 10% from the measured ones, and within 25% four times in five, though small ones can be far off."}, "notes": ["The gradients are for atoms at rest. Vzz is the tensor's principal value of largest size. A coupling is the size of eQVzz/h, for the isotope's tabulated quadrupole moment Q (Stone, IAEA, INDC(NDS)-0833, 2021). A site's number counts its element's sites in the structure's order.", "Our tests had no ²H. Where water or a CH₃, NH₃ or NH₄ group turns, a measured coupling is an average, and can be far smaller.", "The remaining notes are on the crystal's structure and ground state.", "In a crystal of molecules, the gap in r²SCAN+rVV10 was typically 35 to 45% narrower than by G₀W₀ in our tests."], "caution": "Some of these results are doubtful; see the notes after them.", "structure": {"cell": {"a": 7.187, "b": 9.944, "c": 10.551, "beta": 120.43}, "sites": [["C", "4e", 0.1856, 0.1318, 0.4055], ["C", "4e", 0.1991, 0.0061, 0.3533], ["C", "4e", 0.2307, 0.1453, 0.5491], ["C", "4e", 0.2562, 0.6078, 0.9419], ["C", "4e", 0.2897, 0.0325, 0.6391], ["C", "4e", 0.3024, 0.5934, 0.0872], ["H", "4e", 0.1396, 0.2183, 0.3337], ["H", "4e", 0.2216, 0.2427, 0.5915], ["H", "4e", 0.2825, 0.7394, 0.8143], ["H", "4e", 0.3772, 0.7216, 0.6233], ["O", "4e", 0.2682, 0.7347, 0.9015], ["O", "4e", 0.3603, 0.7029, 0.1755], ["Cl", "4e", 0.1427, 0.5116, 0.674], ["Cl", "4e", 0.3514, 0.0452, 0.8202]], "relaxed_in": "r²SCAN+rVV10", "starting_structure": "a measured one from the Crystallography Open Database"}, "values": {"sites": {"C1": {"Vzz_1e21_V_per_m2": 2.02, "asymmetry": 0.36}, "C2": {"Vzz_1e21_V_per_m2": 3.39, "asymmetry": 0.64}, "C3": {"Vzz_1e21_V_per_m2": 2.06, "asymmetry": 0.35}, "C4": {"Vzz_1e21_V_per_m2": -2.39, "asymmetry": 0.75}, "C5": {"Vzz_1e21_V_per_m2": 3.38, "asymmetry": 0.67}, "C6": {"Vzz_1e21_V_per_m2": -2.65, "asymmetry": 0.79}, "H1": {"Vzz_1e21_V_per_m2": 2.89, "asymmetry": 0.08, "isotope": "2H", "quadrupole_coupling_size_MHz": 0.2, "highest_NQR_line_MHz": 0.154}, "H2": {"Vzz_1e21_V_per_m2": 2.87, "asymmetry": 0.08, "isotope": "2H", "quadrupole_coupling_size_MHz": 0.198, "highest_NQR_line_MHz": 0.153}, "H3": {"Vzz_1e21_V_per_m2": 3.6, "asymmetry": 0.13, "isotope": "2H", "quadrupole_coupling_size_MHz": 0.249, "highest_NQR_line_MHz": 0.195}, "H4": {"Vzz_1e21_V_per_m2": 3.77, "asymmetry": 0.14, "isotope": "2H", "quadrupole_coupling_size_MHz": 0.261, "highest_NQR_line_MHz": 0.205}, "O1": {"Vzz_1e21_V_per_m2": 15.7, "asymmetry": 0.78, "isotope": "17O", "quadrupole_coupling_size_MHz": 9.73, "highest_NQR_line_MHz": 2.67}, "O2": {"Vzz_1e21_V_per_m2": 15.0, "asymmetry": 0.9, "isotope": "17O", "quadrupole_coupling_size_MHz": 9.29, "highest_NQR_line_MHz": 2.5}, "Cl1": {"Vzz_1e21_V_per_m2": 35.0, "asymmetry": 0.06, "Vzz_axis": "towards a neighbouring C", "isotope": "35Cl", "quadrupole_coupling_size_MHz": 69.1, "highest_NQR_line_MHz": 34.6}, "Cl2": {"Vzz_1e21_V_per_m2": 35.3, "asymmetry": 0.12, "Vzz_axis": "towards a neighbouring C", "isotope": "35Cl", "quadrupole_coupling_size_MHz": 69.7, "highest_NQR_line_MHz": 34.9}}}, "ground_state": {"method": "r²SCAN+rVV10", "program": "dft", "energy_above_hull_meV_per_atom": 238, "magnetic_order": "none"}, "notes_on_the_results": {"notes": ["By Löwdin's projections, Cl1's p orbital along the axis of Vzz holds 1.28 electrons, and the two across it 1.93 each on average; Cl2's p orbital along the axis of Vzz holds 1.27 electrons, and the two across it 1.93 each on average. These counts move charge from anions to cations, so they compare only between sites with like neighbours, and to about 0.03 electron. In our tests such counts followed large changes of a gradient, but not always those of about 10%.", "Where the asymmetry is near 1, Vzz's sign and axis say little.", "The remaining notes are on the crystal's structure and ground state.", "Its volume ends 7% smaller than in the measured structure from which it began. The calculation leaves out thermal and zero-point expansion."]}, "run_times": {"this_property": ["r²SCAN+rVV10 single point with electric field gradients (56 atoms, 60 k-points): 23 s on 16 vCPUs (Intel Xeon).", "r²SCAN+rVV10 single point (56 atoms, 60 k-points): 52 s on 16 vCPUs (Intel Xeon).", "Together these used 20 vCPU-minutes."]}}